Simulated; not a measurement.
{"formula": "Ni3(AsO4)2", "space_group": "P2_1/c", "property": "electric field gradients and quadrupole couplings", "method": {"name": "r²SCAN+U (U = 2.4 eV on Ni)", "program": "our DFT code", "known_error": "In our tests on 74 crystals, none a known magnet or with a U, 83 quadrupole couplings lay typically 10% from the measured ones, but small ones can be far off, and in four salts with nearly degenerate d orbitals Fe's Mössbauer splittings were mostly 1.6 to 3 times too large."}, "notes": ["The gradients are for atoms at rest. Vzz is the tensor's principal value of largest size. A coupling is the size of eQVzz/h, for the isotope's tabulated quadrupole moment Q (Stone, IAEA, INDC(NDS)-0833, 2021). A site's number counts its element's sites in the structure's order.", "The gradients are those of the magnetic state, whose order, uneven filling of the orbitals or slight distortion can give a site a gradient or an asymmetry that the structure's symmetry forbids. Where it makes a site's atoms differ, the largest is given. An NQR line leaves out the hyperfine field of that order, which would split it.", "The remaining notes are on the crystal's structure and ground state.", "In our tests on oxides of divalent Mn or Ni, the gap in r²SCAN with a U was mostly too narrow, by up to 1.8 eV.", "r²SCAN+U can choose the wrong magnetic order, or give one to a crystal that really has none."], "caution": "Some of these results are doubtful; see the notes after them.", "structure": {"cell": {"a": 5.776, "b": 9.574, "c": 10.203, "beta": 92.88}, "sites": [["Ni", "4e", 0.1162, 0.1348, 0.4657], ["Ni", "4e", 0.358, 0.1364, 0.216], ["Ni", "4e", 0.3614, 0.6228, 0.5578], ["As", "4e", 0.1254, 0.0561, 0.7953], ["As", "4e", 0.3663, 0.6565, 0.8812], ["O", "4e", 0.1139, 0.0044, 0.1325], ["O", "4e", 0.1179, 0.0072, 0.6356], ["O", "4e", 0.1327, 0.2329, 0.8057], ["O", "4e", 0.1553, 0.7326, 0.965], ["O", "4e", 0.368, 0.019, 0.3815], ["O", "4e", 0.3727, 0.5111, 0.3771], ["O", "4e", 0.3839, 0.7251, 0.729], ["O", "4e", 0.3969, 0.2444, 0.5468]], "relaxed_in": "r²SCAN+U (U = 2.4 eV on Ni)", "starting_structure": "a measured one from the Crystallography Open Database"}, "values": {"sites": {"Ni1": {"Vzz_1e21_V_per_m2": -3.17, "asymmetry": 0.08, "isotope": "61Ni", "quadrupole_coupling_size_MHz": 12.4, "highest_NQR_line_MHz": 6.22}, "Ni2": {"Vzz_1e21_V_per_m2": 2.97, "asymmetry": 0.54, "isotope": "61Ni", "quadrupole_coupling_size_MHz": 11.7, "highest_NQR_line_MHz": 6.11}, "Ni3": {"Vzz_1e21_V_per_m2": 2.56, "asymmetry": 0.2, "isotope": "61Ni", "quadrupole_coupling_size_MHz": 10.0, "highest_NQR_line_MHz": 5.05}, "As1": {"Vzz_1e21_V_per_m2": 2.58, "asymmetry": 0.56, "Vzz_axis": "at 49° to its shortest bond (to O)", "isotope": "75As", "quadrupole_coupling_size_MHz": 19.4, "highest_NQR_line_MHz": 10.2}, "As2": {"Vzz_1e21_V_per_m2": 5.97, "asymmetry": 0.23, "Vzz_axis": "at 87° to its shortest bond (to O)", "isotope": "75As", "quadrupole_coupling_size_MHz": 44.9, "highest_NQR_line_MHz": 22.6}, "O1": {"Vzz_1e21_V_per_m2": 14.2, "asymmetry": 0.38, "isotope": "17O", "quadrupole_coupling_size_MHz": 8.77, "highest_NQR_line_MHz": 2.56}, "O2": {"Vzz_1e21_V_per_m2": 14.7, "asymmetry": 0.31, "isotope": "17O", "quadrupole_coupling_size_MHz": 9.09, "highest_NQR_line_MHz": 2.68}, "O3": {"Vzz_1e21_V_per_m2": 14.3, "asymmetry": 0.45, "isotope": "17O", "quadrupole_coupling_size_MHz": 8.84, "highest_NQR_line_MHz": 2.56}, "O4": {"Vzz_1e21_V_per_m2": 12.8, "asymmetry": 0.62, "isotope": "17O", "quadrupole_coupling_size_MHz": 7.95, "highest_NQR_line_MHz": 2.24}, "O5": {"Vzz_1e21_V_per_m2": 14.3, "asymmetry": 0.29, "isotope": "17O", "quadrupole_coupling_size_MHz": 8.85, "highest_NQR_line_MHz": 2.61}, "O6": {"Vzz_1e21_V_per_m2": 12.8, "asymmetry": 0.17, "isotope": "17O", "quadrupole_coupling_size_MHz": 7.94, "highest_NQR_line_MHz": 2.37}, "O7": {"Vzz_1e21_V_per_m2": 12.6, "asymmetry": 0.57, "isotope": "17O", "quadrupole_coupling_size_MHz": 7.78, "highest_NQR_line_MHz": 2.21}, "O8": {"Vzz_1e21_V_per_m2": 10.4, "asymmetry": 0.19, "isotope": "17O", "quadrupole_coupling_size_MHz": 6.45, "highest_NQR_line_MHz": 1.92}}}, "ground_state": {"method": "r²SCAN+U", "program": "our DFT code", "energy_above_hull_meV_per_atom": 0, "magnetic_order": "antiferromagnetic"}, "notes_on_the_results": {"notes": ["By Löwdin's projections, As1's p orbital along the axis of Vzz holds 0.67 electrons, and the two across it 0.66 each on average; As2's p orbital along the axis of Vzz holds 0.68 electrons, and the two across it 0.67 each on average. These counts move charge from anions to cations, so they compare only between sites with like neighbours, and to about 0.03 electron. In our tests an imbalance of under 0.2 electron followed the gradient poorly.", "The gradient at Ni1, Ni2 and Ni3 is less sure than the known error says. In our repeats of gradients over 0.3 × 10²¹ V/m² that passed our other checks, our DFT code's and VASP's sizes differed by over a quarter at 17 of 48 sites of Ni and 12 of 44 of Ir, against 4% of all others."]}, "run_times": {"this_property": ["Our DFT code, r²SCAN+U single point with electric field gradients (52 atoms, 72 k-points, spin-polarised): 4.8 min on 16 vCPUs (AMD EPYC).", "Our DFT code, r²SCAN+U single point (52 atoms, 72 k-points, spin-polarised): 7.3 min on 16 vCPUs (AMD EPYC).", "Together these used 3.2 vCPU-hours."]}}